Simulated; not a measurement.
{"formula": "NaZn2GaSe4", "space_group": "I-42m", "property": "spin–orbit splittings at the band edges", "method": {"name": "r²SCAN with spin–orbit coupling", "program": "dft", "known_error": "In our tests on 11 semiconductors with no atom heavier than tellurium, r²SCAN's split-off energies were typically 5% under the measured ones (in Carrier and Wei, arXiv:cond-mat/0403409), while its gaps are usually too narrow, and its spin splittings have had only one test against measurement (Sakano et al., arXiv:1205.3005)."}, "notes": ["The bands, and so the gap, were made self-consistent with spin–orbit coupling, with no atom moved.", "The remaining notes are on the crystal's structure and ground state.", "The gap in r²SCAN+rVV10 is typically 20 to 30% too narrow, by our tests."], "values": {"r²SCAN_gap_without_the_coupling_eV": 1.91, "r²SCAN_gap_with_the_coupling_eV": 1.82, "valence_top_at": "Γ", "conduction_bottom_at": "Γ", "valence_split_off_energy_eV": 0.37, "valence_spin_splitting_meV": 0, "valence_spin_splitting_coefficient_α_eV_Å": 0.15, "conduction_spin_splitting_meV": 0, "conduction_spin_splitting_coefficient_α_eV_Å": "under 0.05"}, "structure": {"cell": {"a": 5.969, "c": 10.908}, "sites": [["Na", "2a", 0, 0, 0], ["Zn", "4d", 0, 0.5, 0.25], ["Ga", "2b", 0, 0, 0.5], ["Se", "8i", 0.2269, 0.2269, 0.3673]], "relaxed_in": "r²SCAN+rVV10", "starting_structure": "a calculated one, made by putting other elements into a structure from the Materials Project or the Crystallography Open Database and relaxing it with the learned potential PET-OMat"}, "ground_state": {"method": "r²SCAN+rVV10", "program": "dft", "energy_above_hull_meV_per_atom": 54, "magnetic_order": "none"}, "notes_on_the_results": {"notes": ["Without the coupling, the valence edge at Γ has three levels within 123 meV. With it, the second pair of levels there lies 91 meV lower than the first, and the third 431 meV lower. That fits one threefold level which the crystal field has split, with a split-off energy of 374 meV, though the levels' orbitals weren't examined.", "Without the coupling, the conduction edge isn't a threefold level that lies clear of the other bands, so it gets no split-off energy.", "Spins at the valence edge: the band's two branches lie within 1 meV of each other. Near Γ they part by 2αk, with a linear coefficient α of 0.15 eV Å across [0 0 1] and next to nothing along it. The spins turn the opposite way to k as k goes round the point, in Dresselhaus's pattern. Their component along any one axis makes up at most 50% of their squared length, with each direction of k weighted by its splitting squared. Rashba's pattern makes up 0% of the spins' squared length, with the same weights.", "Spins at the conduction edge: the band's two branches lie within 1 meV of each other. Near Γ they have no splitting that is linear in k, or one with a coefficient under 0.05 eV Å. The fit gives about 0.007, which is too small to be resolved here."]}, "run_times": {"this_property": ["r²SCAN single point, 2 runs (8 atoms): 5 s (75 k-points) and 19 s (200 k-points) on 4 vCPUs.", "r²SCAN single point with band energies, 2 runs (8 atoms, 75 k-points): 10 s (bands at 49 k-points) and 10 s (bands at 3 k-points) on 4 vCPUs.", "r²SCAN+SOC single point with band energies (8 atoms, 75 k-points, with a search for the band edges over many further k-points): 38 s on 16 vCPUs (Intel Xeon).", "Together these used 13 vCPU-minutes."]}}